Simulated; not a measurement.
{"formula": "Sr3Ce2ZrP6", "space_group": "C2/m", "property": "spin–orbit splittings at the band edges", "method": {"name": "r²SCAN with spin–orbit coupling", "program": "dft", "known_error": "In our tests on 11 semiconductors with no atom heavier than tellurium, r²SCAN's split-off energies were typically 5% under the measured ones (in Carrier and Wei, arXiv:cond-mat/0403409), while its gaps are usually too narrow, and its spin splittings have had only one test against measurement (Sakano et al., arXiv:1205.3005)."}, "notes": ["The bands, and so the gap, were made self-consistent with spin–orbit coupling, with no atom moved.", "The crystal has an inversion, which with time reversal keeps every level twofold, so no band's spins are split.", "Coordinates of k are in the reciprocal axes of the conventional cell.", "The remaining notes are on the crystal's structure and ground state.", "r²SCAN leaves the 4f electron of trivalent Ce at the Fermi level, which can make an insulator a metal. A partly filled 4f shell has several states in r²SCAN, and a calculation can end in one that is up to 0.1 eV per atom above the lowest."], "caution": "The crystal's structure or ground state is in some doubt; see the notes after the results.", "structure": {"cell": {"a": 7.122, "b": 12.336, "c": 7.295, "beta": 109.02}, "sites": [["Sr", "2a", 0, 0, 0], ["Sr", "4g", 0, 0.332, 0], ["Ce", "4h", 0, 0.1664, 0.5], ["Zr", "2d", 0, 0.5, 0.5], ["P", "4i", 0.2509, 0, 0.7156], ["P", "8j", 0.2324, 0.3393, 0.7154]], "relaxed_in": "r²SCAN+rVV10", "starting_structure": "a calculated one from the Alexandria database"}, "values": {"r²SCAN_gap_without_the_coupling_eV": 0.63, "r²SCAN_gap_with_the_coupling_eV": 0.61, "valence_top_at": "Γ", "conduction_bottom_at": "zone-boundary point k = (0, 1, 0)", "valence_spin_splitting_meV": 0, "valence_spin_splitting_coefficient_α_eV_Å": 0, "conduction_spin_splitting_meV": 0, "conduction_spin_splitting_coefficient_α_eV_Å": 0}, "ground_state": {"method": "r²SCAN+rVV10", "program": "dft", "energy_above_hull_meV_per_atom": 6, "magnetic_order": "none"}, "notes_on_the_results": {"notes": ["Without the coupling, the valence edge at Γ has three levels within 151 meV. With it, the second pair of levels there lies 26 meV lower than the first, and the third 165 meV lower. The closest fit to one threefold level has a split-off energy of 41 meV. That doesn't count as a value, since unrelated levels can fit so small an energy by chance.", "Without the coupling, the conduction edge isn't a threefold level that lies clear of the other bands, so it gets no split-off energy.", "The remaining notes are on the crystal's structure and ground state.", "At its size, the gap in r²SCAN+rVV10 is typically 20 to 40% too narrow, by our tests, and can be under half the real one.", "Its Ce comes out tetravalent, with no moment, which is doubtful in a compound without N, O, F or Cl: in our tests Ce was trivalent in all 30 such compounds that had a gap and a measured structure, though most of their formulas ask for that. So the real crystal, if it exists, may have moments on Ce, and then a narrower gap or none, whatever the method's usual error."]}, "run_times": {"this_property": ["r²SCAN single point, 2 runs (12 atoms): 17 s (36 k-points) and 40 s (135 k-points) on 4 vCPUs (Intel Xeon).", "r²SCAN single point with band energies (12 atoms, 100 k-points, bands at 151 k-points): 21 s on 16 vCPUs (Intel Xeon).", "r²SCAN single point with band energies (12 atoms, 100 k-points, bands at 18 k-points): 19 s on 4 vCPUs (Intel Xeon).", "r²SCAN+SOC single point with band energies (12 atoms, 60 k-points, with a search for the band edges over many further k-points): 14 s on 16 vCPUs (AMD EPYC).", "Together these used 14 vCPU-minutes."]}}